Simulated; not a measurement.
{"step": "SiH2Cl2* → SiH2Cl* + Cl*", "face": "Ni(111)", "about": "Part of a network of reactions for the thermal atomic layer deposition of Ni on itself. The slab was cut from the crystal at rev-vdW-DF2's lattice (a = 3.497 Å), and is 6.1 Å thick, with its lowest 50% of atoms held. It's a magnet in rev-vdW-DF2, with up to 0.7 μB on an atom, and the learned potentials that proposed its structures take no spin. In rev-vdW-DF2's tests of this slab with Cl, CO and an adatom, a finer k-mesh than the energies' moved an energy of adsorption by up to 0.01 eV (0.8%), a wider cell (where the site was the same) by 0.007 eV (0.4%), and more held layers by 0.01 eV (0.6%), where the percentages are of those energies' mean size. r²SCAN+rVV10 makes the clean slab a stronger magnet than rev-vdW-DF2 does (0.81 μB an atom against 0.65), and can stand apart on it: counted from CH₄ and H₂, it puts a C atom 0.48 eV higher, against at most 0.13 on the pure metals without spin.", "method": "Plane-wave PAW DFT in our DFT code. rev-vdW-DF2 made the structures and vibrations, from starts that learned potentials proposed, and r²SCAN+rVV10, optB88-vdW and RPBE are single points on those structures. optB88-vdW is close kin to rev-vdW-DF2, so their agreement shows little, and RPBE has no dispersion, so it binds large fragments too weakly. A star marks what is adsorbed. Each fragment is alone in its cell on a clean face, where a film that grows is crowded and rough. Energies are electronic, with no zero-point energy unless they say so. The slab is Ni64, with its lowest 32 atoms held, in a cell of 0.85 nm² by 25 Å, with a dipole correction. Its k-mesh is 2×2 shifted for structures and 3×3 shifted for energies, which are extrapolated from a Gaussian smearing of 0.2 eV. Each energy had a search for lower electronic states. rev-vdW-DF2's also tested for a magnet, and the other methods have spin only where it found one. Wavenumbers are with the slab held still, so by the reduced mass the stretch of a bond to one of its atoms is too low, by up to about half where that atom is much the lighter. Reactants and products are each at their lowest found, and apart, from runs that aren't among those timed here. For a metal complex that any cycle doses, a whole silane, H2, O2, O3 and N2O, that is only among the forms in which it lands from the gas. Free molecules and solids were relaxed in rev-vdW-DF2 too, in cells and meshes of their own, and each method has one cutoff for them and the slab. Atoms count as bonded within 1.22 times the sum of their covalent radii plus 0.1 Å, and hollows of different stacking aren't told apart.", "search": "The learned potential PET-MAD began 18 scans and 40 guesses with the bonds half made, and refined the lowest, which it also tried at 24 other places. Another learned potential climbed from 32 copies of the lowest tops. DFT tried 3 of the lowest paths, and a lower one may exist. Moves between sites and conformers are taken to be faster than the step. One calculator jumped between all these structures, which is the likely cause of any warning on its trajectory's energy.", "known_errors": ["Against 15 barriers of small molecules on Ru, Rh, Ir and NiAl, derived from measurements (three are those of functionals that match molecular beams, one of them RPBE), the mean absolute error was 0.41 eV (46% of the mean size) in rev-vdW-DF2, 0.50 (55%) in r²SCAN+rVV10, 0.35 (39%) in optB88-vdW and 0.16 (18%) in RPBE. On average rev-vdW-DF2 put the 7 from the gas 0.56 eV (77%) too low, the 5 splittings on the surface 0.29 eV (31%) too low and the 3 recombinations 0.28 eV (22%) too high. In rev-vdW-DF2, 29 differences between them of over 0.2 eV (0.87 on average) were 58% off, and 86% had the right sign. So rev-vdW-DF2 missed our pass mark (0.2 eV and 25%, with differences under 50% off and 85% right in sign). RPBE met it. Trends between faces are barely tested. No measured case had a halogen, a precursor or a large ligand, or was on Mo or a silicide.", "A random 162 steps were searched again on PET-MAD alone, about three times as hard and from another seed. In rev-vdW-DF2 its top was over 0.1 eV lower (about 14% of a typical barrier) in 24, and that much higher in 11. Only 10 of the lower ones were converged saddles that lead to the products, and those were at most 0.5 eV lower.", "As a test of the program alone, VASP made r²SCAN+rVV10 single points on the same structures for 1099 steps of smaller fragments without spin. Its barriers differed from our DFT code's by a mean 0.004 eV (0.6% of their mean size), and by at most 0.03."], "outcome": "On the lowest proposed path DFT couldn't converge this step's saddle, so the barrier is only an estimate, which may be too high or too low. The top is no stationary point: DFT relaxed it with its reacting coordinates held where PET-MAD's path was highest, and with springs on any other bond within the adsorbate that was about to part. Its distances from the slab were held too, as a first relaxation slid away from that point or was otherwise unsound. ", "in_rev-vdW-DF2": {"apart": {"Cl*": "Cl to 3 Ni", "SiH2Cl*": "Si to 3 Ni; H to 1 Ni (×2)"}, "at_the_top": {"bonds_to_the_slab_Å": {"Cl1–Ni(s)": [2.64], "Cl5–Ni(s)": [2.58]}, "own_bonds_Å": {"Cl1–Si2": 2.08, "Si2–H3": 1.48, "Si2–H4": 1.48, "Si2–Cl5": 2.06}, "bader_charge_e": -0.01, "bader_charges_e": {"Cl1": -0.73, "Si2": 2.71, "H3": -0.62, "H4": -0.63, "Cl5": -0.74}, "work_function_eV": {"clean": 5.33, "with_it": 4.16}, "d_band_centre_of_the_bonded_atoms_when_clean_eV": -1.46, "moment_of_the_cell_μB": {"clean": 41.45, "with_it": 41.23}, "largest_move_of_a_slab_atom_Å": 0.06, "wavenumbers_cm-1": "30i 26 30 40 61 67 185 471 511 553 639 776 906 2199 2227", "structure_Å": "Cl1 0.00 0.00 2.66; Si2 -0.29 1.78 3.70; H3 0.99 2.53 3.73; H4 -0.86 1.47 5.02; Cl5 -1.67 2.85 2.60; Ni(s) -0.36 0.27 0.06; Ni(s) -1.62 2.45 0.06"}}, "notes": ["SiH2Cl2* has no energy, as it relaxed to SiHCl* + Cl* + H*."], "doubts": ["Some of these results are doubtful; see the notes after them."], "notes_on_the_results": {"doubts": ["On PET-MAD the molecule broke as it landed in 99 of 112 tries, so it probably also has a faster way to split than this one."]}, "run_times": ["a search for a fragment's poses with the learned potential PET-MAD (69 atoms): 700 s on 16 vCPUs (AMD EPYC).", "a search for a step's saddles with the learned potential PET-MAD (69 atoms): 1,424 s on 16 vCPUs (AMD EPYC).", "rev-vdW-DF2 search for a saddle and its ends in our DFT code, with the learned potential PET-MAD choosing the steps, 2 runs (69 atoms): 2,562 to 2,881 s each on 16 vCPUs (Intel Xeon).", "rev-vdW-DF2 relaxation of a slab in our DFT code (64 atoms): 78 s on 16 vCPUs (AMD EPYC).", "rev-vdW-DF2 single point on a slab in our DFT code, with a search for lower electronic states, 3 runs (64 to 69 atoms): 123 to 478 s each on 16 vCPUs (AMD EPYC, Intel Xeon).", "r²SCAN+rVV10 single point on a slab in our DFT code, with a search for lower electronic states, 2 runs (64 to 69 atoms): 859 to 1,460 s each on 16 vCPUs (AMD EPYC, Intel Xeon).", "optB88-vdW single point on a slab in our DFT code, with a search for lower electronic states, 2 runs (64 to 69 atoms): 463 to 875 s each on 16 vCPUs (Intel Xeon).", "RPBE single point on a slab in our DFT code, with a search for lower electronic states, 2 runs (64 to 69 atoms): 187 to 226 s each on 16 vCPUs (Intel Xeon).", "searches for saddles and their ends with a learned potential, and not DFT (69 atoms): 9 s on one shared H100.", "rev-vdW-DF2 relaxation of a held top in our DFT code, with the learned potential PET-MAD choosing the steps, 2 runs (69 atoms): 134 to 154 s each on 16 vCPUs (AMD EPYC, Intel Xeon).", "rev-vdW-DF2 force constants of an adsorbate by finite differences in our DFT code (69 atoms): 1,170 s on 16 vCPUs (AMD EPYC)."]}